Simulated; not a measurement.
{"formula": "Ba4SnGe", "space_group": "C2/c", "property": "plasma frequency and Fermi velocity", "method": {"name": "r²SCAN", "program": "The DFT code and BoltzTraP2 26.3.1", "known_error": "In our tests on 28 metals, its plasma frequencies missed the measured ones by 13% in the median and were mostly too high, most of all in the magnets Fe and FeSn, at 1.7 and 2.6 times the measured."}, "notes": ["BoltzTraP2 interpolated the bands from 826 irreducible k-points. The sums over the Fermi surface are at 300 K, without spin–orbit coupling. The plasma frequency is Drude's, unscreened. All electrons are taken to have one mean free path λ, which isn't calculated. Correlations that make electrons heavier are left out.", "These are the figures of the magnetic order that is given, and can change much with that order."], "caution": "The crystal's structure or ground state is in some doubt; see the notes after the results.", "structure": {"cell": {"a": 10.637, "b": 15.458, "c": 7.624, "beta": 120.4}, "sites": [["Ba", "8f", 0.1187, 0.1709, 0.078], ["Ba", "8f", 0.2056, 0.4397, 0.2877], ["Sn", "4e", 0, 0.6352, 0.25], ["Ge", "4e", 0, 0.0011, 0.25]], "relaxed_in": "r²SCAN", "starting_structure": "a calculated one from the Alexandria database"}, "values": {"plasma_frequency_eV": 1.7, "rms_fermi_velocity_1e5_m_per_s": 3.91, "resistivity_times_mean_free_path_1e-16_ohm_m2": 77.8, "lowest_plasma_frequency_eV": 0.75, "highest_plasma_frequency_eV": 2.64, "resistivity_times_mean_free_path_along_best_axis_1e-16_ohm_m2": 38.7, "resistivity_times_mean_free_path_along_worst_axis_1e-16_ohm_m2": 211, "spin_polarisation_of_current_percent": 8}, "ground_state": {"method": "r²SCAN", "program": "dft", "energy_above_hull_meV_per_atom": 82, "magnetic_order": "ferromagnetic", "kind_of_order_is_decided_in_this_method": false}, "notes_on_the_results": {"notes": ["The plasma frequency is 2.64 eV along c, 1.06 along b and 0.75 normal to the bc plane, with a root mean square of 1.70.", "The resistivity times λ is 38.7 × 10⁻¹⁶ Ω m² along c, 125 along b and 211 normal to the bc plane, with a harmonic mean of 77.8.", "The mean plasma frequency is 1.24 eV for the majority spin and 1.15 eV for the minority spin, which add in squares. In these sums the two spins have 0.27 and 0.05 states per eV and atom, with root-mean-square velocities of 3.14 and 6.57 × 10⁵ m/s. With one relaxation time, the current's spin polarisation is 8%, in favour of the majority spin.", "The remaining notes are on the crystal's structure and ground state.", "The magnetic order is undecided, since a rougher run with opposed spins, which are slight within the atomic spheres, ended near or below parallel spins and wasn't followed up. DFT often gives a metal weak moments that the real one lacks, so this one's may not be real."]}, "run_times": {"this_property": ["r²SCAN single point with band energies, 7 runs (12 atoms, 160 k-points, spin-polarised): from 39 s (bands at 48 k-points) to 3.5 min (bands at 320 k-points) on 16 vCPUs, summing to 14 min.", "BoltzTraP2, band interpolation and Boltzmann transport, 4 runs (12 atoms): from 3 s (9 bands, 48 irreducible k-points) to 9 s (11 bands, 826 irreducible k-points) on 4 vCPUs (AMD EPYC), summing to 21 s.", "Together these used 3.6 vCPU-hours."]}}